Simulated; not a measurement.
{"formula": "SrSb2Se4", "space_group": "Cmcm", "property": "lattice thermal conductivity", "of": {"temperature_K": 300}, "method": {"name": "harmonic phonons by finite displacements in r²SCAN+rVV10", "program": "Our DFT code for the forces and phonopy 4.13 for the interpolation, with our own scripts for the force constants and sums", "known_error": "In our tests of r²SCAN, 11 of 136 crystals with a measured structure had an imaginary mode, and in 7 crystals whose lowest mode was at 20i to 73i cm⁻¹, VASP's lay within 9 cm⁻¹ of it."}, "notes": ["Wavevectors q are in the reciprocal axes of the conventional cell.", "The values leave out spin–orbit coupling.", "The remaining notes are on the crystal's structure and ground state.", "The ground state's two gaps alone don't show whether spin–orbit coupling has inverted the bands.", "With spin–orbit coupling a gap in r²SCAN+rVV10 is usually too narrow, unless the bands are inverted, so it needn't be nearer the real one than the gap without."], "caution": "Some of these results are doubtful; see the notes after them.", "values": {"conductivity_W_per_m_K": null}, "structure": {"cell": {"a": 4.119, "b": 13.467, "c": 14.03}, "sites": [["Sr", "4c", 0, 0.1109, 0.25], ["Sb", "8f", 0, 0.3661, 0.0694], ["Se", "4a", 0, 0, 0], ["Se", "4c", 0, 0.4466, 0.25], ["Se", "8f", 0, 0.2711, 0.6164]], "relaxed_in": "r²SCAN+rVV10", "starting_structure": "a calculated one from the Alexandria database"}, "ground_state": {"method": "r²SCAN+rVV10", "program": "our DFT code", "energy_above_hull_meV_per_atom": 62, "magnetic_order": "none"}, "notes_on_the_results": {"notes": ["No conductivity was calculated, since the Boltzmann equation needs every phonon to be real.", "With so small a gap the electrons are smeared by 0.15 eV, as a metal's are, which can put some of them across it.", "There are imaginary modes at 6 of the 6 wavevectors that were calculated. The lowest calculated mode is 56i cm⁻¹ at q = (1/2, 1/2, 0). It has 53% of its kinetic energy on Se and 39% on Sb. Se moves furthest. So the crystal would distort at 0 K, unless zero-point motion prevents it. Heat can make such a structure stable, which harmonic phonons can't show.", "The remaining notes are on the crystal's structure and ground state.", "In r²SCAN+rVV10, a gap as narrow as this crystal's is often half the real one, or less."]}, "run_times": {"this_property": ["Our DFT code, r²SCAN+rVV10 single point (14 atoms, 96 k-points): 41 s on 4 vCPUs (Intel Xeon).", "Our DFT code, r²SCAN+rVV10 single point, 62 runs: from 17 s (14 atoms, 96 k-points) to 1.9 min (28 atoms, 48 k-points) on 16 vCPUs, summing to 60 min.", "phonopy, phonon spectrum and thermal properties from given force constants (14 atoms): 2 s on 4 vCPUs (AMD EPYC).", "phonopy, phonon density of states from given force constants (14 atoms): 1 s on 4 vCPUs (AMD EPYC).", "Together these used 16 vCPU-hours."]}}